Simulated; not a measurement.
{"formula": "Rh4Ir4Pt5", "space_group": "I4/m", "property": "Mössbauer parameters", "of": {"nucleus": "193Ir"}, "method": {"name": "r²SCAN", "program": "dft", "known_error": "These runs use's own PAW data, which differ from the ground state's."}, "notes": ["Spin–orbit coupling is left out, which can move the gradients at and beside Ir and Pt. In our tests it moved some heavy elements' by next to nothing, and Bi's in Bi₂Se₃ by over half."], "values": {"sites": {"Ir": {"isomer_shift_mm_per_s": 0.14, "quadrupole_splitting_mm_per_s": -0.16, "Vzz_1e21_V_per_m2": -0.97, "asymmetry": 0.53, "Vzz_axis": "at right angles to c"}}}, "structure": {"cell": {"a": 9.873, "c": 3.856}, "sites": [["Rh", "8h", 0.157, 0.2346, 0], ["Ir", "8h", 0.0741, 0.6138, 0], ["Pt", "2a", 0, 0, 0], ["Pt", "8h", 0.304, 0.4641, 0]], "relaxed_in": "r²SCAN", "starting_structure": "a calculated one from the Alexandria database"}, "ground_state": {"method": "r²SCAN", "program": "dft", "energy_above_hull_meV_per_atom": 20, "magnetic_order": "none"}, "notes_on_the_results": {"notes": ["The parameters are for atoms at rest. Velocities are for the γ ray of 73 keV. The splitting has the sign of eQVzz, for the ground level's tabulated quadrupole moment Q of +751 mb (Stone, IAEA, INDC(NDS)-0833, 2021).", "By Löwdin's projections in the DFT code, Ir's d orbitals hold 7.82 electrons, and dxy + dx²−y² − (dxz + dyz)/2 − dz² is −0.03, with z along the axis of Vzz. These counts move charge from anions to cations, so they compare only between sites with like neighbours, and to about 0.03 electron. A positive imbalance makes Vzz more positive, but uneven p orbitals, which aren't counted, often outweigh it.", "The isomer shift is against Ir metal, from the density at the nucleus by a straight line that is fitted to the measured shifts of 7 sites. So few sites make the known error itself unsure, and five of them are complex ions, which we calculated in salts of our own choice."]}, "run_times": {"this_property": ["r²SCAN single point with electric field gradients (13 atoms, 1,029 k-points): 2.1 min on 4 vCPUs (Intel Xeon).", "r²SCAN single point with electric field gradients on a coarser k-mesh as a check (13 atoms, 648 k-points): 96 s on 4 vCPUs (Intel Xeon).", "r²SCAN single point (13 atoms, 648 k-points): 32 s on 16 vCPUs (Intel Xeon).", "Together these used 23 vCPU-minutes."]}}